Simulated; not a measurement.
{"formula": "TiCoPtGa", "space_group": "F-43m", "property": "plasma frequency and Fermi velocity", "method": {"name": "r²SCAN", "program": "The DFT code and BoltzTraP2 26.3.1", "known_error": "In our tests on 28 metals, its plasma frequencies missed the measured ones by 13% in the median and were mostly too high, most of all in the magnets Fe and FeSn, at 1.7 and 2.6 times the measured."}, "notes": ["BoltzTraP2 interpolated the bands from 288 irreducible k-points. The sums over the Fermi surface are at 300 K, without spin–orbit coupling. The plasma frequency is Drude's, unscreened. All electrons are taken to have one mean free path λ, which isn't calculated. Correlations that make electrons heavier are left out.", "These are the figures of the magnetic order that is given, and can change much with that order.", "The remaining notes are on the crystal's structure and ground state.", "r²SCAN can give a metal moments that are too large, or that the real one lacks, and can choose the wrong order."], "caution": "The crystal's structure or ground state is in some doubt; see the notes after the results.", "values": {"plasma_frequency_eV": 1.73, "rms_fermi_velocity_1e5_m_per_s": 3.0, "resistivity_times_mean_free_path_1e-16_ohm_m2": 50.4, "spin_polarisation_of_current_percent": 100}, "structure": {"cell": {"a": 6.072}, "sites": [["Ti", "4a", 0, 0, 0], ["Co", "4c", 0.25, 0.25, 0.25], ["Pt", "4d", 0.75, 0.75, 0.75], ["Ga", "4b", 0.5, 0.5, 0.5]], "relaxed_in": "r²SCAN", "starting_structure": "a calculated one from the Alexandria database"}, "ground_state": {"method": "r²SCAN", "program": "dft", "energy_above_hull_meV_per_atom": 0, "magnetic_order": "ferromagnetic"}, "notes_on_the_results": {"notes": ["The mean plasma frequency is 1.73 eV for the majority spin and 0.08 eV for the minority spin, which add in squares. In these sums the two spins have 0.17 and 0.00 states per eV and atom. With one relaxation time, the current's spin polarisation is 100%, in favour of the majority spin.", "The remaining notes are on the crystal's structure and ground state.", "The crystal's relaxation moved far from the starting structure.", "The crystal's relaxation began in space group I-4m2 with 4 atoms in the primitive cell, and ended within 0.03 Å of the higher symmetry of space group F-43m."]}, "run_times": {"this_property": ["r²SCAN single point with band energies, 3 runs (4 atoms, 4,608 k-points, spin-polarised): from 17 s (bands at 288 k-points) to 18 s (bands at 320 k-points) on 16 vCPUs (AMD EPYC), summing to 53 s.", "BoltzTraP2, band interpolation and Boltzmann transport, 2 runs (4 atoms, 7 bands): 5 s (126 irreducible k-points) and 5 s (288 irreducible k-points) on 4 vCPUs (AMD EPYC).", "Together these used 15 vCPU-minutes."]}}